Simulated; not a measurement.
{"title": "A matched pair for the selective deposition of Ru: Ru(tmm)(CO)₃, with SiMe₃(NMe₂) as the inhibitor, on Mo(110) and on SiO₂", "precursor": "Ru(tmm)(CO)₃ [tricarbonyl(trimethylenemethane)ruthenium]", "inhibitor": "SiMe₃(NMe₂) [(dimethylamino)trimethylsilane]", "co-reactant": "H₂ [hydrogen]", "series": ["Selective deposition: Ru(tmm)(CO)₃ [tricarbonyl(trimethylenemethane)ruthenium], after SiMe₃(NMe₂) [(dimethylamino)trimethylsilane], on two surfaces. The first is each member in turn, and the second is amorphous SiO₂ with 4.1 OH per nm²", "Selective deposition: each precursor, after SiMe₃(NMe₂) [(dimethylamino)trimethylsilane], on two surfaces. The first is bare Mo(110), and the second is amorphous SiO₂ with 4.1 OH per nm²", "Selective deposition: Ru(tmm)(CO)₃ [tricarbonyl(trimethylenemethane)ruthenium], after each inhibitor, on two surfaces. The first is bare Mo(110), and the second is amorphous SiO₂ with 4.1 OH per nm²"], "method": "Plane-wave PAW DFT, on periodic slabs. Learned potentials quenched any glass and proposed the poses and paths, and r²SCAN+rVV10 refined the lowest, so it gives the structures, bond lengths and charges. The other functionals' energies are single points on those structures, with hybrids only where the slab has a gap. A lower pose or path may exist, and only a few sorts of first reaction were searched. On a layer those were up to three sorts at what is left of the surface, and one attack on the inhibitor.", "known_errors": "Such calculations failed our test of whether they predict a measured selectivity. A kinetic rule, which we fixed beforehand, turned their energies into a call of growth on one surface, on the other, or with no selectivity. It was right for 22 of 50 published cases (44%), where always saying “no selectivity” is right for 25. Of the 25 selective cases it got 6 and had 3 backwards, and it called 9 of the other 25 selective. Where all the functionals agreed it was right for 19 of 38. On 24 further cases it got 11, as does that same guess. This tests the slabs, the energies and that rule together, and says nothing of any one energy's accuracy. The simpler comparisons of rates that are given here weren't tested themselves, and neither they nor the methods' agreement should be read as a forecast of whether or where a film grows. Each surface is one small, ideal patch, which is taken to stay as it is. A rate is that of the most reactive site that was found, however scarce, so a face with few such sites can seem as reactive as one with many. Steps, grain boundaries, dirt, later reactions, the precursor's decomposition in the gas and the growth of nuclei are left out, so a ratio of first steps' rates isn't a film's selectivity. This method's transition states missed our check against measurements: r²SCAN+rVV10 put 18 of 19, mostly of small molecules on silicon and metals, lower against the gas than experiments do, and was off by 0.38 eV on average (76% of their mean size, or 3.7 decades in a rate at 250 °C), and rev-vdW-DF2 by 0.30 eV (59%). A second check judged r²SCAN+rVV10's mean errors by pass marks that we fixed beforehand. Its measurements are mostly of small molecules, and its desorptions mostly of weakly bound ones, near 200 K. The 55 free-energy barriers to desorption from metals were 22% off, mostly too high, which passes, but is no better than guessing one value for all (rev-vdW-DF2 was 30% off, mostly too low, and misses). Without Au and Ag r²SCAN+rVV10's error is 32%, which would miss. The 31 on bare oxides and graphite were 18% off, which passes (rev-vdW-DF2 was 29% off, and misses). The 20 prefactors of desorption were 1.5 decades off, mostly too high, which only just passes, but is no better than guessing one value for all. The 16 free-energy barriers to a first reaction on metals were 26% off, mostly too low, which misses (rev-vdW-DF2 was 26% off, mostly too low, and misses). The 14 free-energy barriers to a layer's decomposition on metals were 51% off, mostly too high, which misses, and is no better than guessing one value for all (rev-vdW-DF2 was 50% off, and misses). The worst was four times too high, in a perfect layer that left its fragments no free site, and 3 more layers gave no value. The 10 chances that a precursor reacts at a collision were 4.2 decades off, too high in 8, which misses, and is no better than guessing one value for all (rev-vdW-DF2 was 4.0 decades off, too high in 8, and misses). About half of those references are our estimates from the dose that saturates a face, whereas the calculation is for its best site. The 12 chances that H₂ or CH₄ reacts at a collision with a metal were 1.6 decades off, too high in 12, which passes (rev-vdW-DF2 was 1.0 decades off, too high in 10, and passes). The 43 full layers' densities were 27% off, which misses. On metals the outcome was right for 42 of 43 molecules that react on heating, and 18 of 27 that leave whole, which misses. Another 5 of its slowest cases hadn't ended. No rate was checked for a precursor of Mo, Ru or Hf, on a native oxide, or for any precursor on a layer. The SiO₂ slab isn't in its lowest form. The values here count from the slab as it was prepared, unless they say otherwise.", "definitions": "Energies are electronic ones, in eV, with no zero-point term. A binding energy, a top and a reaction energy count from the surface and the molecule apart, and are negative where they lie lower. A reaction's top is its highest saddle, or what stands in for one, and its products may lie higher still. Its barrier is that top above the whole molecule's bound state, as it's given. No barrier was searched between that state and the gas or a path's start, so the desorption barrier is taken as the binding's size. A reaction's values are those of the site where its path was followed, and its product may lie lower at another. A table of the fastest reaction's rates takes each method's own fastest at each temperature. But on a layer each reaction's way in from the gas was followed too, and gives the top where it's the harder step. A layer's loss counts from the intact layer, with any co-reactant apart. It's that of one of the better-held molecules, so a weaker one may go sooner, and the last ones later. A method that has no value for it is given r²SCAN+rVV10's in the fates. Those and the uptakes are a freshly dosed layer's, before any co-reactant. A star marks what is bound to the surface, and ·H a molecule or ligand that has taken up a hydrogen.", "rates": {"about": "Rates are by transition-state theory, from each named method's energies on r²SCAN+rVV10's structures, with a value for each temperature. The spread is the range of the methods' logarithms. rev-vdW-DF2 and optB88-vdW are close kin, so their agreement shows little. Gases are ideal, with their translation, rigid rotation, symmetry number and spin. Calculated vibrations are r²SCAN+rVV10's harmonic ones, of the whole molecule and of the surface's light atoms that it engages. A small imaginary one counts as real, and any under 50 cm⁻¹ is raised to that. Estimated vibrations come from a rule of ours, which turns a gas's rigid motions into soft vibrations and is fitted to calculated ones, so their prefactors are only typical ones. On 919 calculated states, most of them outside that fit, it misses the free energy's thermal part by 12% on average (about 13-fold in a rate at 280 °C), and by far more with bulky ligands, so it's shifted to match a like calculated state where there is one. For a bulky precursor that is bonded or reacting on an insulator's layer, that shift instead comes from fits of ours to how tightly its structure is held, made on about 4,000 calculated states. With each face left out in turn, they miss those states' thermal part by 5% on average (about threefold in a rate at 250 °C). They're less sure in the most crowded states, and at a top that is no saddle. On a conductor's layer the same fits are used, and are less sure, since they were made on insulators. They're corrected there by half of their mean miss on the clean face, for that precursor or else for others. Every site is taken to cover 0.2 nm², to match the calculated one, to ignore its neighbours and to trap each molecule that strikes it while it's empty. Desorption follows from that by detailed balance. “At once” marks a constant over kT/h, about 10¹³ s⁻¹, where this theory fails and no spread is given. A reaction's rate is how fast an unreacted site is converted for good, if that were its only reaction. A product can fall back until its by-product leaves, or until a further step uses it up, which is assumed to take a second. Only the time that a site spends unreacted is counted, so a rate can exceed that step's. A layer's group that leaves as a molecule counts as lost only once it's in the gas. An H atom that splits off an arriving molecule on a metal is assumed not to return. The rate includes the wait for a molecule, so it can't exceed the collisions, and methods that all reach that limit may still differ on the barrier. Tunnelling, other conformers and a weakly bound molecule's free gliding are left out, so the spread isn't the whole error. These are single steps on an ideal face, and not rates of growth.", "celsius": [150, 250, 350], "pressures_Pa": {"precursor": 10, "inhibitor": 100, "co-reactant": 100}}, "surfaces": {"Mo(110)": {"is": "bare Mo(110)", "work_function_eV": {"r²SCAN+rVV10": 4.74}}, "SiO₂": {"is": "amorphous SiO₂ with 4.1 OH per nm²", "note": "This is one patch of 1.5 nm² of one glass, whose sites differ from each other and from other patches'. It has strained small rings, and hollows about 5 Å deep.", "its_form_here": "These are the values of another form of the surface, 0.02 eV below the prepared one in r²SCAN+rVV10, to which it relaxed once a molecule was taken off.", "slab's_band_edges_from_the_vacuum_eV": {"r²SCAN+rVV10": {"highest_filled": -7.92, "lowest_empty": -1.73}, "HSE06-D3(BJ)": {"highest_filled": -8.86, "lowest_empty": -1.55}}}}, "precursor_on_the_clean_surfaces": {"Mo(110)": {"cell": "1.12 nm², 64 atoms before the gas, 3×3 k-points and 540 eV", "doubts": ["Some of these results are doubtful; see the notes after them."], "whole_molecule": {"held_by": "4 bonds between its Ru and the face's Mo, 12 bonds between its C and the face's Mo and 3 bonds between its O and the face's Mo", "shortest_distances_Å": {"its Ru to the face's Mo": 2.58, "its C to the face's Mo": 2.08, "its O to the face's Mo": 2.05}, "its_most_stretched_bond": "Ru–C, by 74%", "bader_charge_of_the_bound_molecule_e": -3.07, "binding_energy_eV": {"r²SCAN+rVV10": -5.73, "rev-vdW-DF2": -5.14, "optB88-vdW": -4.86, "spread": "0.87 eV (15%)"}, "vibrations": "calculated", "desorption": {"log10_prefactor_per_second_at_250_C": 20.3, "log10_rate_constant_per_second": {"r²SCAN+rVV10": [-49.7, -36.3, -27.3], "rev-vdW-DF2": [-42.7, -30.7, -22.5], "optB88-vdW": [-39.4, -27.9, -20.2], "spread": [10.3, 8.4, 7.1]}}}, "fastest_reaction_by_r²SCAN+rVV10_at_250_C": {"equation": "Ru(tmm)(CO)₃ → C₇H₅O₃Ru* + H*, by C–H scission", "sort": "scission of one of its C–H bonds", "lengths_at_its_top_Å": {"C–H, parting": 1.61}, "bader_charge_of_the_gas's_atoms_at_its_end_e": -3.65, "reaction_energy_eV": {"r²SCAN+rVV10": -6.09, "rev-vdW-DF2": -5.43, "optB88-vdW": -5.11, "spread": "0.98 eV (16%)"}, "vibrations": "calculated and estimated", "log10_prefactor_per_second_at_250_C": 13.3}, "other_reactions": [{"equation": "Ru(tmm)(CO)₃ → Ru(tmm)(CO)₂* + CO*", "doubts": ["Some of these results are doubtful; see the notes after them."], "r²SCAN+rVV10": {"reaction_energy_eV": -5.9}, "notes_on_the_results": {"doubts": ["At 250 °C its product mostly falls back.", "Another proposed path, which might be lower, came to nothing in DFT.", "Its reaction energy is that of a lower form of the product, to which no way was calculated."]}}], "notes_on_the_results": {"doubts": ["The bound molecule has a bond far longer than in the gas (Ru–C, by 74%), so it's only loosely called whole. Its binding, and the barriers that count from it, are those of a molecule that has already opened or partly come apart."]}}, "SiO₂": {"cell": "1.45 nm², 101 atoms before the gas, 1×1 k-points and 540 eV", "whole_molecule": {"held_by": "1 hydrogen bond between its O and the face's H", "shortest_distances_Å": {"its O to the face's H": 2.04}, "bader_charge_of_the_bound_molecule_e": 0.04, "binding_energy_eV": {"r²SCAN+rVV10": -0.86, "rev-vdW-DF2": -0.73, "optB88-vdW": -1.06, "HSE06-D3(BJ)": -0.93, "ωB97M-V": -0.89, "spread": "0.33 eV (38%)"}, "vibrations": "calculated", "desorption": {"log10_prefactor_per_second_at_250_C": 17.6, "log10_rate_constant_per_second": {"r²SCAN+rVV10": [8.8, 10.5, 11.6], "rev-vdW-DF2": [10.3, 11.7, 12.7], "optB88-vdW": [6.3, 8.5, 9.9], "HSE06-D3(BJ)": [7.9, 9.8, 11.0], "ωB97M-V": [8.4, 10.2, 11.4], "spread": [4.0, 3.2, 2.8]}}}, "fastest_reaction_by_r²SCAN+rVV10_at_250_C": {"equation": "O–H* + Ru(tmm)(CO)₃ → O–Ru(CO)₃(tmm·H)*", "doubts": ["Some of these results are doubtful; see the notes after them."], "sort": "addition of the face's O–H to its tmm ligand and its Ru", "lengths_at_its_top_Å": {"O–H, parting": 1.51, "H–C, forming": 1.3, "Ru–O, forming": 3.41}, "bader_charge_of_the_gas's_atoms_at_its_end_e": 0.73, "reaction_energy_eV": {"r²SCAN+rVV10": -1.23, "rev-vdW-DF2": -1.05, "optB88-vdW": -1.39, "HSE06-D3(BJ)": -1.19, "ωB97M-V": -1.33, "spread": "0.34 eV (28%)"}, "vibrations": "calculated", "log10_prefactor_per_second_at_250_C": 12.0, "notes_on_the_results": {"doubts": ["By r²SCAN+rVV10 at 250 °C its product mostly falls back, so its rate rests on the assumed further step, and would be higher if that is quicker.", "Its reaction energy is that of a lower form of the product, to which no way was calculated."]}}, "other_reactions": [{"equation": "Ru(tmm)(CO)₃ → Ru(tmm)(CO)₂* + CO", "doubts": ["Some of these results are doubtful; see the notes after them."], "r²SCAN+rVV10": {"reaction_energy_with_the_by_product_in_the_gas_eV": 0.93}, "notes_on_the_results": {"doubts": ["Its saddle is very loose, or another motion's."]}}]}}, "inhibitor_on_the_clean_surfaces": {"Mo(110)": {"cell": "1.12 nm², 64 atoms before the gas, 3×3 k-points and 510 eV", "whole_molecule": {"held_by": "1 bond between its N and the face's Mo", "shortest_distances_Å": {"its N to the face's Mo": 2.45}, "its_most_stretched_bond": "Si–N, by 5%", "bader_charge_of_the_bound_molecule_e": -0.12, "binding_energy_eV": {"r²SCAN+rVV10": -1.33, "rev-vdW-DF2": -1.1, "optB88-vdW": -1.15, "spread": "0.23 eV (17%)"}, "vibrations": "calculated", "desorption": {"log10_prefactor_per_second_at_250_C": 18.6, "log10_rate_constant_per_second": {"r²SCAN+rVV10": [3.2, 6.1, 8.1], "rev-vdW-DF2": [5.9, 8.4, 10.0], "optB88-vdW": [5.3, 7.9, 9.6], "spread": [2.7, 2.3, 1.9]}}}, "fastest_reaction_by_r²SCAN+rVV10_at_250_C": {"equation": "SiMe₃(NMe₂) → C₅H₁₄NSi* + H*, by C–H scission", "doubts": ["Some of these results are doubtful; see the notes after them."], "sort": "scission of one of its C–H bonds", "lengths_at_its_top_Å": {"C–H, parting": 1.43}, "bader_charge_of_the_gas's_atoms_at_its_end_e": -1.11, "reaction_energy_eV": {"r²SCAN+rVV10": -2.35, "rev-vdW-DF2": -2.03, "optB88-vdW": -1.97, "spread": "0.38 eV (16%)"}, "vibrations": "calculated", "log10_prefactor_per_second_at_250_C": 12.0, "notes_on_the_results": {"doubts": ["Its reaction energy is that of a lower form of the product, to which no way was calculated."]}}, "other_reactions": [{"equation": "SiMe₃(NMe₂) → SiC₄H₁₂N* + CH₃*", "doubts": ["Some of these results are doubtful; see the notes after them."], "r²SCAN+rVV10": {"reaction_energy_eV": -2.36}, "notes_on_the_results": {"doubts": ["Its reaction energy is that of a lower form of the product, to which no way was calculated."]}}, {"equation": "SiMe₃(NMe₂) → SiMe₃* + NMe₂*", "doubts": ["Some of these results are doubtful; see the notes after them."], "r²SCAN+rVV10": {"reaction_energy_eV": -2.42}, "notes_on_the_results": {"doubts": ["No path was found.", "On its path the molecule comes near its periodic image, so the values include that contact."]}}]}, "SiO₂": {"cell": "1.45 nm², 101 atoms before the gas, 1×1 k-points and 540 eV", "whole_molecule": {"held_by": "1 hydrogen bond between its N and the face's H", "shortest_distances_Å": {"its N to the face's H": 1.61}, "its_most_stretched_bond": "Si–N, by 3%", "bader_charge_of_the_bound_molecule_e": 0.12, "binding_energy_eV": {"r²SCAN+rVV10": -1.08, "rev-vdW-DF2": -1.06, "optB88-vdW": -1.3, "HSE06-D3(BJ)": -1.18, "ωB97M-V": -1.06, "spread": "0.24 eV (22%)"}, "vibrations": "calculated", "desorption": {"log10_prefactor_per_second_at_250_C": 18.4, "log10_rate_constant_per_second": {"r²SCAN+rVV10": [6.5, 8.8, 10.3], "rev-vdW-DF2": [6.8, 9.0, 10.5], "optB88-vdW": [4.0, 6.7, 8.6], "HSE06-D3(BJ)": [5.4, 7.9, 9.6], "ωB97M-V": [6.9, 9.1, 10.6], "spread": [2.9, 2.4, 2.0]}}}, "fastest_reaction_by_r²SCAN+rVV10_at_250_C": {"equation": "O–H* + SiMe₃(NMe₂) → O–SiMe₃* + HNMe₂", "doubts": ["Some of these results are doubtful; see the notes after them."], "sort": "exchange of its NMe₂ with the face's O–H", "lengths_at_its_top_Å": {"O–H, parting": 2.16, "H–N, forming": 1.02, "Si–O, forming": 1.93}, "reaction_energy_with_the_by_product_in_the_gas_eV": {"r²SCAN+rVV10": -0.99, "rev-vdW-DF2": -0.92, "optB88-vdW": -1.02, "HSE06-D3(BJ)": -1.01, "ωB97M-V": -1.0, "spread": "0.10 eV (10%)"}, "desorption_barrier_of_the_by_product_eV": {"r²SCAN+rVV10": 0.51, "rev-vdW-DF2": 0.47, "optB88-vdW": 0.66, "HSE06-D3(BJ)": 0.54, "ωB97M-V": 0.54, "spread": "0.19 eV (37%)"}, "vibrations": "calculated", "log10_prefactor_per_second_at_250_C": 12.1, "notes_on_the_results": {"doubts": ["An approximate top stands in for its transition state, so its rate is rough.", "Its top is a saddle that a separate search of ours found, and wasn't converged again here."]}}}}, "inhibitor_layers": {"Mo(110)": {"form": "a layer of SiC₅H₁₄N from SiMe₃(NMe₂), held by C–Mo and N–Mo bonds (SiMe₃(NMe₂) → SiC₅H₁₄N* + ½ H₂)", "molecules_in_the_cell": 3, "molecules_per_nm2": 2.0, "height_Å": 5.5, "bonds_to_the_face": {"C–Mo": {"for_each_molecule": 2.3, "mean_Å": 2.36}, "N–Mo": {"for_each_molecule": 1.0, "mean_Å": 2.44}}, "share_of_the_face_hidden_from_above": 0.82, "widest_opening_from_above_Å": 1.9, "widest_opening_with_one_missing_Å": 7.2, "energy_of_adding_the_first_eV": {"r²SCAN+rVV10": -1.64, "rev-vdW-DF2": -1.46, "optB88-vdW": -1.42, "spread": "0.22 eV (13%)"}, "loss_by_heat": {"equation": "C₅H₁₄NSi* → CH₂* + C₄H₁₂NSi*", "doubts": ["Only the scission of one of each molecule's Si–C bonds was searched. Its other bonds may part far sooner.", "Some of these results are doubtful; see the notes after them."], "reaction_energy_eV": {"r²SCAN+rVV10": -0.34, "rev-vdW-DF2": -0.27, "optB88-vdW": -0.13, "spread": "0.21 eV (62%)"}, "vibrations": "calculated and estimated", "log10_rate_of_crossing_its_top_per_molecule_per_second": {"r²SCAN+rVV10": [9.5, 10.1, 10.5], "rev-vdW-DF2": [9.8, 10.3, 10.7], "optB88-vdW": [8.6, 9.4, 9.9], "spread": [1.2, 0.9, 0.8]}, "notes_on_the_results": {"doubts": ["By r²SCAN+rVV10 at 250 °C its product mostly falls back, so its rate of crossing is an upper limit on its decomposing by this path.", "In C₅H₁₄NSi* → CH₂* + C₄H₁₂NSi* nothing was followed to the gas. Its products lie where the path ended, which may be far above their lowest places. So the molecule may decompose nearly as fast as it crosses that top."]}}, "loss_by_H₂": {"equation": "C₅H₁₄NSi* + H₂ → SiMe₃(NMe₂) + H*", "doubts": ["Some of these results are doubtful; see the notes after them."], "reaction_energy_with_the_by_product_in_the_gas_eV": {"r²SCAN+rVV10": 0.46, "rev-vdW-DF2": 0.46, "optB88-vdW": 0.58, "spread": "0.12 eV (26%)"}, "vibrations": "calculated", "notes_on_the_results": {"doubts": ["Its path passes through a minimum at -1.47 eV in r²SCAN+rVV10, and its rate includes the wait there, with another state's vibrations standing in for that minimum's.", "This is of H₂'s binding. The bound molecule has a bond far longer than in the gas (H–H, by 25%), so it's only loosely called whole.", "The layer is crowded, in that its weakest molecule gains 0.4 eV less than a lone one in r²SCAN+rVV10. Any one molecule's loss can relieve that, so a fast loss may only thin the layer."]}}}, "SiO₂": {"form": "a layer of SiC₃H₉ from SiMe₃(NMe₂), held by Si–O bonds, in place of some of the face's H (SiMe₃(NMe₂) + H* → SiC₃H₉* + C₂H₇N)", "molecules_in_the_cell": 4, "molecules_per_nm2": 2.8, "height_Å": 3.1, "bonds_to_the_face": {"Si–O": {"for_each_molecule": 1.0, "mean_Å": 1.67}}, "share_of_the_face_hidden_from_above": 0.79, "widest_opening_from_above_Å": 3.2, "widest_opening_with_one_missing_Å": 5.1, "face's_protons_left_in_the_cell": {"O–H": 2}, "energy_of_adding_the_first_eV": {"r²SCAN+rVV10": -1.06, "rev-vdW-DF2": -0.97, "optB88-vdW": -1.11, "HSE06-D3(BJ)": -1.12, "ωB97M-V": -1.06, "spread": "0.15 eV (14%)"}, "loss_by_heat": {"equation": "C₃H₉OSi* + H* → C₃H₁₀OSi", "doubts": ["Some of these results are doubtful; see the notes after them."], "reaction_energy_with_the_by_product_in_the_gas_eV": {"r²SCAN+rVV10": 2.16, "rev-vdW-DF2": 1.95, "optB88-vdW": 2.21, "HSE06-D3(BJ)": 2.31, "ωB97M-V": 2.17, "spread": "0.36 eV (17%)"}, "vibrations": "calculated and estimated", "log10_rate_per_molecule_per_second": {"r²SCAN+rVV10": [-5.6, -1.4, 1.1], "rev-vdW-DF2": [-3.7, -0.4, 1.9], "optB88-vdW": [-6.0, -1.5, 1.2], "HSE06-D3(BJ)": [-7.2, -2.5, 0.2], "ωB97M-V": [-5.7, -1.7, 0.8], "spread": [3.5, 2.1, 1.7]}, "notes_on_the_results": {"doubts": ["Its top has no imaginary vibration among the atoms that were moved, so it's very flat, or needs more of the face to move.", "A path with a saddle 0.28 eV lower was passed over, for its poorer product or its other stages.", "The step C₃H₉OSi* + H* → C₃H₁₀OSi uses up a cell's 2 remaining acidic H, so by itself it can take at most 2 of its 4 molecules, and only thins the layer.", "The layer is crowded, in that its weakest molecule gains 0.4 eV less than a lone one in r²SCAN+rVV10. Any one molecule's loss can relieve that, so a fast loss may only thin the layer."]}}, "loss_by_H₂": {"equation": "C₃H₉Si* + H₂ → C₃H₁₀Si + H*", "doubts": ["Some of these results are doubtful; see the notes after them."], "reaction_energy_with_the_by_product_in_the_gas_eV": {"rev-vdW-DF2": 1.13, "optB88-vdW": 1.4, "HSE06-D3(BJ)": 1.21, "ωB97M-V": 1.29}, "vibrations": "calculated", "notes_on_the_results": {"doubts": ["The layer is crowded, in that its weakest molecule gains 0.4 eV less than a lone one in r²SCAN+rVV10. Any one molecule's loss can relieve that, so a fast loss may only thin the layer."]}}}}, "precursor_on_a_full_layer": {"Mo(110)": {"note": "These take the layer as given, though r²SCAN+rVV10 doesn't show it to stay at 150 or 250 or 350 °C.", "not_searched": ["No attack on the inhibitor was searched, since none of the usual sorts suits it and this precursor.", "The products of scission of its Ru–CO bond didn't keep their bonds as DFT relaxed them."], "whole_molecule": {"held_by": "no bond or hydrogen bond, going by distances", "shortest_distances_Å": {"its O to an inhibitor's H": 2.46}, "height_of_its_Ru_above_the_undisturbed_layer's_highest_heavy_atom_Å": 1.9, "bader_charge_of_the_bound_molecule_e": -0.03, "binding_energy_eV": {"r²SCAN+rVV10": -0.34, "rev-vdW-DF2": -0.23, "optB88-vdW": -0.41, "spread": "0.18 eV (53%)"}, "vibrations": "estimated", "desorption": {"log10_rate_constant_per_second": {"r²SCAN+rVV10": ["at once", "at once", "at once"], "rev-vdW-DF2": ["at once", "at once", "at once"], "optB88-vdW": ["at once", "at once", "at once"]}}}, "notes_on_the_results": {"doubts": ["The whole precursor binds more strongly once it has entered between the inhibitors, which is listed as a reaction."]}}, "SiO₂": {"note": "These take the layer as given, though r²SCAN+rVV10 doesn't show it to stay at 350 °C.", "cell": "1.45 nm², with 149 atoms in the slab and its layer, 1×1 k-points and a cutoff of 540 eV", "not_searched": ["No attack on the inhibitor was searched, since none of the usual sorts suits it and this precursor."], "whole_molecule": {"held_by": "no bond or hydrogen bond, going by distances", "shortest_distances_Å": {"its O to the face's Si": 3.42}, "height_of_its_Ru_above_the_undisturbed_layer's_highest_heavy_atom_Å": 1.5, "bader_charge_of_the_bound_molecule_e": -0.02, "binding_energy_eV": {"r²SCAN+rVV10": -0.53, "rev-vdW-DF2": -0.45, "optB88-vdW": -0.72, "HSE06-D3(BJ)": -0.57, "ωB97M-V": -0.59, "spread": "0.27 eV (51%)"}, "vibrations": "estimated", "desorption": {"log10_rate_constant_per_second": {"r²SCAN+rVV10": [12.6, "at once", "at once"], "rev-vdW-DF2": ["at once", "at once", "at once"], "optB88-vdW": [10.3, 11.7, 12.6], "HSE06-D3(BJ)": [12.1, "at once", "at once"], "ωB97M-V": [11.8, 12.9, "at once"]}}}, "other_reactions": [{"equation": "O–H* + Ru(tmm)(CO)₃ → O–Ru(CO)₃(tmm·H)*", "doubts": ["Some of these results are doubtful; see the notes after them."], "r²SCAN+rVV10": {"reaction_energy_eV": 1.49}, "notes_on_the_results": {"doubts": ["At 250 °C its product mostly falls back.", "Its saddle wasn't followed down to the reactants and the products."]}}]}}, "precursor_on_a_layer_with_one_molecule_missing": {"Mo(110)": {"note": "These take the layer as given, though r²SCAN+rVV10 doesn't show it to stay at 150 or 250 or 350 °C.", "doubts": ["Some of these results are doubtful; see the notes after them."], "not_searched": ["No further reaction was searched, since in the learned potential the precursor reacts freely with the face itself."], "whole_molecule": {"held_by": "bonding of its C to the face's Mo, bonding of its O to the face's Mo, bonding of its Ru to the face's Mo and bonding of its H to the face's Mo", "shortest_distances_Å": {"its O to the face's Mo": 2.1, "its C to the face's Mo": 2.14}, "height_of_its_Ru_above_the_undisturbed_layer's_highest_heavy_atom_Å": -2.4, "bader_charge_of_the_bound_molecule_e": -3.17, "binding_energy_eV": {"r²SCAN+rVV10": -5.61, "rev-vdW-DF2": -5.05, "optB88-vdW": -4.88, "spread": "0.73 eV (13%)"}, "vibrations": "estimated", "desorption": {"log10_prefactor_per_second_at_250_C": 19.6, "log10_rate_constant_per_second": {"r²SCAN+rVV10": [-47.4, -34.6, -25.9], "rev-vdW-DF2": [-40.7, -29.1, -21.3], "optB88-vdW": [-38.7, -27.5, -20.0], "spread": [8.7, 7.1, 5.9]}}}, "notes_on_the_results": {"doubts": ["It counts as whole here, but has taken so much charge from the surface that it has all but reacted."]}}, "SiO₂": {"note": "These take the layer as given, though r²SCAN+rVV10 doesn't show it to stay at 350 °C.", "cell": "1.45 nm², with 137 atoms in the slab and its layer, 1×1 k-points and a cutoff of 540 eV", "not_searched": ["No attack on the inhibitor was searched, since none of the usual sorts suits it and this precursor."], "whole_molecule": {"held_by": "no bond or hydrogen bond, going by distances", "shortest_distances_Å": {"its H to the face's Si": 3.04}, "height_of_its_Ru_above_the_undisturbed_layer's_highest_heavy_atom_Å": 0.5, "bader_charge_of_the_bound_molecule_e": -0.01, "binding_energy_eV": {"r²SCAN+rVV10": -0.66, "rev-vdW-DF2": -0.52, "optB88-vdW": -0.85, "HSE06-D3(BJ)": -0.64, "ωB97M-V": -0.72, "spread": "0.33 eV (50%)"}, "vibrations": "estimated", "desorption": {"log10_prefactor_per_second_at_250_C": 17.6, "log10_rate_constant_per_second": {"r²SCAN+rVV10": [11.0, 12.3, "at once"], "rev-vdW-DF2": [12.6, "at once", "at once"], "optB88-vdW": [8.8, 10.5, 11.6], "HSE06-D3(BJ)": [12.4, "at once"], "ωB97M-V": [10.4, 11.8, 12.7]}}}, "fastest_reaction_by_r²SCAN+rVV10_at_250_C": {"equation": "O–H* + Ru(tmm)(CO)₃ → O–Ru(CO)₃(tmm·H)*", "doubts": ["Some of these results are doubtful; see the notes after them."], "sort": "addition of the face's O–H to its tmm ligand and its Ru", "lengths_at_its_top_Å": {"O–H, parting": 1.6, "H–C, forming": 1.22, "Ru–O, forming": 3.1}, "reaction_energy_eV": {"rev-vdW-DF2": 0.03, "optB88-vdW": -0.38, "HSE06-D3(BJ)": -0.05, "ωB97M-V": -0.35}, "vibrations": "estimated", "log10_prefactor_per_second_at_250_C": 12.5, "notes_on_the_results": {"doubts": ["By r²SCAN+rVV10 at 250 °C its product mostly falls back, so its rate rests on the assumed further step, and would be higher if that is quicker."]}}, "other_reactions": [{"equation": "Ru(tmm)(CO)₃ → Ru(tmm)(CO)₂* + CO", "r²SCAN+rVV10": {"reaction_energy_with_the_by_product_in_the_gas_eV": 1.1}}]}}, "comparison": {"about": "These are calculated steps on ideal slabs, and no forecast of whether or where a film grows, even where the methods agree. A rule that we built on such steps called 22 of 50 published cases of selective deposition rightly (44%), where always saying “no selectivity” gets 25. What follows comes from the same states as the rates above. The precursor's uptake is how often an empty site gains it for at least a second. Where the bound molecule stays that long, every collision is assumed to count, less any that a calculated saddle before that state turns back. Otherwise it's the collisions times the chance of its likeliest reaction that leaves its central atom there. It has a range where a product can fall back or carry that atom off, or where the whole molecule, if it ignored its neighbours, would fill most sites but leaves within a second, as the further step that uses that state up takes a second or no time. Where r²SCAN+rVV10 has a by-product leave within that second, its calculated exit is the further step, and gives no range. By our own criterion the inhibitor stays where a lone molecule takes the layer's form within 100 s at 100 Pa, and then can't return to the gas within a second. A form that loses an H to a metal, or an acidic one to a bare metallic nitride's N or a metal's adsorbed O (whose hop to the metal is assumed), stays instead unless it's over 0.2 eV uphill in free energy, with that H adsorbed or gone as H₂ at 0.1 Pa, and always where we lack the H's energy. The layer is then taken to be complete, unless heat removes one of its molecules, or takes one over the top of a scission on a metal (other than a β hydrogen's), within a second, which may only thin it, and the precursor then has no rate. Nor has it where a form that wouldn't last crosses such a top, or loses one of two fragments other than H, sooner than it returns to the gas. Otherwise, where no form stays the surface is taken to be clean, though a few molecules may still break there, and where only another form does, whose layer wasn't calculated, the precursor has no rate. A layer is full by our own cut-off on what a further molecule gains, and a missing molecule's site is as it was before the inhibitor came. Further bonds, cross-links and reactions of a molecule's leftover ligands are left out, and only a few sorts of loss were searched. A form that has given off a by-product is assumed not to return, though on a hydroxylated oxide it might, by taking a neighbouring OH's proton.", "the_inhibitor's_fate": {"Mo(110)": {"note": "These leave out a possible way of decomposing, which wasn't searched.", "r²SCAN+rVV10": ["thins or decomposes", "thins or decomposes", "thins or decomposes"], "rev-vdW-DF2": ["thins or decomposes", "thins or decomposes", "thins or decomposes"], "optB88-vdW": ["thins or decomposes", "thins or decomposes", "thins or decomposes"]}, "SiO₂": {"r²SCAN+rVV10": ["stays", "stays", "is thinned by heat"], "rev-vdW-DF2": ["stays", "stays", "is thinned by heat"], "optB88-vdW": ["stays", "stays", "is thinned by heat"], "HSE06-D3(BJ)": ["stays", "stays", "is thinned by heat"], "ωB97M-V": ["stays", "stays", "is thinned by heat"]}}, "log10_of_the_precursor's_uptake_on_Mo(110)_over_that_on_SiO₂": {"without the inhibitor": {"r²SCAN+rVV10": [7.6, 8.0, "7.0 to 9.6"], "rev-vdW-DF2": [8.5, "7.9 to 9.6", "7.5 to 11.0"], "optB88-vdW": [4.5, "4.7 to 6.4", "4.8 to 8.3"], "spread": [4.0, 3.3, 2.7]}}, "at_250_C": {"without the inhibitor": "By r²SCAN+rVV10, on Mo(110) the precursor binds by 5.7 eV and stays, and is assumed to be taken up at every collision, which is an upper limit, as any barrier on its way in is left out. On Mo(110) its bound state already has a bond far longer than in the gas, and so is partly reacted. On SiO₂ the precursor is taken up by reacting (O–H* + Ru(tmm)(CO)₃ → O–Ru(CO)₃(tmm·H)*), at about 10^-4 s⁻¹. Its calculated uptake is at least tenfold faster on Mo(110) by all 3 methods."}}}